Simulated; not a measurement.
{"conductor": "CoAl (CsCl type)", "space_group": "Pm-3m (221)", "shape": "a free-standing (110) film", "atoms_in_the_bare_cut's_repeat": "Al6Co6", "nominal_thickness_nm_at_PBEsol's_lattice": 1.2, "series": ["The (110) films of CoAl (CsCl type)", "Conductors' bare films of about 1.15 nm in thickness"], "about": "The ballistic conductance counts the channels that are open along the current, with the atoms at rest. It's the most that this perfect periodic structure could pass, with ideal contacts, and isn't a resistivity: a real line conducts far less once it's longer than a mean free path, and roughness can scatter its surface's states most.", "method": "Plane-wave PAW DFT in VASP, in PBEsol, r²SCAN and RPBE, at 450 eV, with the datasets Al and Co, about 15 Å of vacuum and no dipole correction. The structure is PBEsol's, and in r²SCAN and RPBE it's scaled evenly to that method's own bulk volume, without being relaxed again. The self-consistent run, which gives the work function, has a Gaussian smearing of 0.06 eV, and k-points that span 60 Å or more. In its fixed potential we took the bands and their slopes at 1424 k-points in PBEsol, on a mesh that is 3 times as fine near the Fermi level. Our own script then continued each level linearly across its cell of that mesh, found the chemical potential at 300 K, and averaged the number of open channels over the electrons' energies. The bulk's values are calculated likewise, along the same direction. The nominal thickness is that of a layer that holds the conductor's atoms at the bulk's mean volume for an atom. The excess energy is at 0 K, over as much of the bulk crystal as its atoms make. 1 fΩ m² is 10⁻¹⁵ Ω m², and one quantum is 77.5 µS.", "structure_found_by": "It's a flat cut through the crystal. It keeps PBEsol's bulk lattice along its plane, in the shortest repeat. PBEsol relaxed all its atoms, both as cut and from a shaken start with no symmetry. The shaken one ended no lower, to within 5 meV, so PBEsol then relaxed the other. Longer repeats and other packings weren't searched, so it needn't be the lowest form, and a real film might reconstruct or break up. PBEsol's relaxation has 0.1 eV of smearing, and k-points that span 40 Å or more. With those it also tried a start with parallel moments and one with mixed signs. No moment of 0.1 μB stayed that lowers the cell by 3 meV, so the final runs start with no spin.", "tests": "Our sums gave free electrons' exact conductance within 1% in one, two and three dimensions, but they can miscount at a node or a small gap, usually upwards, unless the mesh there is very fine. Several metals' bulk conductances are within about 1% of those that a second code, our DFT code, gave by another method, and CoSi's and CuAl2's within 3%. A finer mesh moved most tested bulks' by at most about 1%. In seven films, of Cu, Ru, Mo, NiAl, MoP, CoSi and NbAs, a cutoff of 600 eV, 5 Å more vacuum, denser k-points or a finer mesh for the bands moved r²SCAN's conductance by at most 1.1%, its excess energy by 0.4% and its work function by 0.03 eV (0.7%). ", "lab_check": "The conductance hasn't been checked against measurements. The work functions missed our check, on 24 clean faces of ten elements, in films of 1.5 nm or more, against Derry, Kern and Worth's recommended values (as arXiv:1902.07811 quotes them). On average r²SCAN's were 0.28 eV (5.9%) off, PBEsol's 0.20 eV (4.2%) and RPBE's 0.41 eV (8.7%), mostly too low, where our mark was 5%. Their changes between faces were 38 to 43% off, against a mark of 35%, though about 89% had the right sign.", "results": {"PBEsol": {"ballistic_conductance_along": {"[001]": {"in_quanta_of_2e2_over_h_per_nm_of_width": 10.0, "per_area_of_the_cross_section_per_fOhm_m2": 0.648, "the_bulk's_per_fOhm_m2": 0.486, "over_the_bulk's": 1.33, "quanta_with_the_chemical_potential_shifted_by_eV": {"-0.2": 12.0, "-0.1": 11.7, "+0.1": 9.9, "+0.2": 9.84}, "conductivity_over_the_bulk's_if_all_states_had_one_lifetime": 0.986}, "[1-10]": {"in_quanta_of_2e2_over_h_per_nm_of_width": 6.45, "per_area_of_the_cross_section_per_fOhm_m2": 0.418, "the_bulk's_per_fOhm_m2": 0.436, "over_the_bulk's": 0.957, "quanta_with_the_chemical_potential_shifted_by_eV": {"-0.2": 8.3, "-0.1": 7.67, "+0.1": 6.81, "+0.2": 8.68}, "conductivity_over_the_bulk's_if_all_states_had_one_lifetime": 0.83}}, "density_of_states_at_the_chemical_potential_per_eV_and_atom_of_the_conductor": 0.499, "the_bulk's_density_of_states": 0.343, "work_function_eV": 4.95, "excess_energy_eV_per_atom": 0.283, "excess_energy_per_nominal_surface_J_m2": 2.41}, "r²SCAN": {"lengths_scaled_by": 0.9994, "ballistic_conductance_along": {"[001]": {"in_quanta_of_2e2_over_h_per_nm_of_width": 10.5, "per_area_of_the_cross_section_per_fOhm_m2": 0.679, "the_bulk's_per_fOhm_m2": 0.416, "over_the_bulk's": 1.63, "quanta_with_the_chemical_potential_shifted_by_eV": {"-0.2": 10.6, "-0.1": 11.1, "+0.1": 9.43, "+0.2": 9.75}, "conductivity_over_the_bulk's_if_all_states_had_one_lifetime": 1.24}, "[1-10]": {"in_quanta_of_2e2_over_h_per_nm_of_width": 6.5, "per_area_of_the_cross_section_per_fOhm_m2": 0.421, "the_bulk's_per_fOhm_m2": 0.379, "over_the_bulk's": 1.11, "quanta_with_the_chemical_potential_shifted_by_eV": {"-0.2": 7.54, "-0.1": 7.59, "+0.1": 5.7, "+0.2": 6.54}, "conductivity_over_the_bulk's_if_all_states_had_one_lifetime": 0.935}}, "density_of_states_at_the_chemical_potential_per_eV_and_atom_of_the_conductor": 0.518, "the_bulk's_density_of_states": 0.299, "work_function_eV": 4.92, "excess_energy_eV_per_atom": 0.286, "excess_energy_per_nominal_surface_J_m2": 2.44}, "RPBE": {"lengths_scaled_by": 1.0172, "ballistic_conductance_along": {"[001]": {"in_quanta_of_2e2_over_h_per_nm_of_width": 9.91, "per_area_of_the_cross_section_per_fOhm_m2": 0.63, "the_bulk's_per_fOhm_m2": 0.467, "over_the_bulk's": 1.35, "quanta_with_the_chemical_potential_shifted_by_eV": {"-0.2": 11.4, "-0.1": 11.3, "+0.1": 9.68, "+0.2": 9.55}, "conductivity_over_the_bulk's_if_all_states_had_one_lifetime": 1.0}, "[1-10]": {"in_quanta_of_2e2_over_h_per_nm_of_width": 6.36, "per_area_of_the_cross_section_per_fOhm_m2": 0.405, "the_bulk's_per_fOhm_m2": 0.419, "over_the_bulk's": 0.966, "quanta_with_the_chemical_potential_shifted_by_eV": {"-0.2": 8.06, "-0.1": 7.63, "+0.1": 6.62, "+0.2": 8.55}, "conductivity_over_the_bulk's_if_all_states_had_one_lifetime": 0.836}}, "density_of_states_at_the_chemical_potential_per_eV_and_atom_of_the_conductor": 0.548, "the_bulk's_density_of_states": 0.374, "work_function_eV": 4.73, "excess_energy_eV_per_atom": 0.239, "excess_energy_per_nominal_surface_J_m2": 1.97}}, "agreement_on_the_conductance_per_area": {"[001]": {"range_across_methods_as_percent_of_their_mean": 7, "it_is": "above the bulk's in every method"}, "[1-10]": {"range_across_methods_as_percent_of_their_mean": 4, "it_is": "above the bulk's in some methods, and below it in others"}}, "inside_the_film": {"about": "In PBEsol. The shares of the conductance along [001] weigh each state by its projections on the atoms' spheres, which favour d orbitals.", "layers": 6, "spacings_of_the_top_layers_in_the_bulk_and_here_A": [[1.996, 2.011], [1.996, 1.99], [1.996, 1.996]], "percent_of_the_conductance_by_layer_from_the_top": [["AlCo", 27.7], ["AlCo", 12.8], ["AlCo", 9.5], ["AlCo", 9.5], ["AlCo", 12.8], ["AlCo", 27.7]]}, "structure_in_PBEsol": {"repeat_A": [[2.8232, 0.0, 0.0], [0.0, 3.9926, 0.0]], "currents'_directions": {"[001]": [1.0, 0.0, 0.0], "[1-10]": [0.0, 1.0, 0.0]}, "atoms_A": [["Al", 1.412, 0.0, 7.406], ["Co", 0.0, 1.996, 7.597], ["Al", 1.412, 1.996, 9.503], ["Co", 0.0, 0.0, 9.522], ["Al", 1.412, 0.0, 11.495], ["Co", 0.0, 1.996, 11.509], ["Al", 1.412, 1.996, 13.505], ["Co", 0.0, 0.0, 13.491], ["Al", 1.412, 0.0, 15.497], ["Co", 0.0, 1.996, 15.478], ["Al", 1.412, 1.996, 17.594], ["Co", 0.0, 0.0, 17.403]]}, "run_times": ["PBEsol relaxation of a bulk crystal, in VASP (2 atoms): 5 s on 16 vCPUs (AMD EPYC).", "PBEsol bands of a bulk crystal, in VASP (2 atoms): 82 s on 16 vCPUs (AMD EPYC).", "r²SCAN relaxation of a bulk crystal, in VASP, 2 runs (2 atoms): 16 to 30 s each on 16 vCPUs (AMD EPYC).", "r²SCAN bands of a bulk crystal, in VASP (2 atoms): 194 s on 16 vCPUs (AMD EPYC).", "RPBE relaxation of a bulk crystal, in VASP, 2 runs (2 atoms): 6 to 12 s each on 16 vCPUs (AMD EPYC).", "RPBE bands of a bulk crystal, in VASP (2 atoms): 70 s on 16 vCPUs (AMD EPYC).", "PBEsol relaxation of a film, in VASP, 3 runs (12 atoms): 88 to 278 s each on 16 vCPUs (AMD EPYC, Intel Xeon).", "PBEsol single point of a film, in VASP, 2 runs (12 atoms): 220 to 249 s each on 16 vCPUs (AMD EPYC, Intel Xeon).", "PBEsol bands of a film, in VASP (12 atoms): 1,758 s on 16 vCPUs (Intel Xeon).", "PBEsol single point of a bulk crystal, in VASP (2 atoms): 19 s on 16 vCPUs (AMD EPYC).", "r²SCAN bands of a film, in VASP (12 atoms): 8,408 s on 16 vCPUs (AMD EPYC).", "r²SCAN single point of a bulk crystal, in VASP (2 atoms): 67 s on 16 vCPUs (AMD EPYC).", "RPBE bands of a film, in VASP (12 atoms): 1,917 s on 16 vCPUs (Intel Xeon).", "RPBE single point of a bulk crystal, in VASP (2 atoms): 67 s on 16 vCPUs (AMD EPYC)."]}